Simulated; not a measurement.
{"formula": "Ba3PaPu2O9", "space_group": "C2/m", "property": "band gap", "method": {"name": "HSE06, without phonons or spin–orbit coupling", "program": "dft", "known_error": "We have no test on such magnets, and in our tests on four magnetic dioxides of actinides HSE06 missed the measured gap by 0.3 eV on average."}, "notes": ["Whether the gap is direct is judged in the zone of the magnetic cell, which is twice as large as the crystal's primitive cell and folds its bands.", "Spin–orbit coupling, which is left out, splits a partly filled f shell, and may change this gap markedly.", "The remaining notes are on the crystal's structure and ground state.", "Few compounds of Pa have been made, so a missing competing phase is likelier than usual.", "A partly filled 5f shell has several states in r²SCAN, and a calculation can end in one that is up to 0.1 eV per atom above the lowest, with another gap and another ranking of the magnetic orders. An order of the 5f electrons can distort a crystal far more here than it really does: in our tests it strained a cubic one by 3.5%.", "r²SCAN puts the filled 5f levels of plutonium too high and the empty ones too low, so the real gap may be much wider than r²SCAN's, as it was by 1.5 to 2 eV in our tests of three dioxides.", "r²SCAN can choose the wrong magnetic order, or give one to a crystal that really has none."], "caution": "The crystal's structure or ground state is in some doubt; see the notes after the results.", "values": {"band_gap_eV": 0.92, "gap_type": "direct", "least_direct_gap_eV": 0.92, "band_gap_with_spin_orbit_eV": null}, "structure": {"cell": {"a": 10.842, "b": 6.223, "c": 7.707, "beta": 90.76}, "sites": [["Ba", "2a", 0, 0, 0], ["Ba", "4i", 0.3364, 0, 0.3089], ["Pa", "2c", 0, 0, 0.5], ["Pu", "4i", 0.3373, 0, 0.8276], ["O", "2b", 0, 0.5, 0], ["O", "4e", 0.25, 0.25, 0], ["O", "4i", 0.1905, 0, 0.6055], ["O", "8j", 0.0463, 0.2441, 0.3119]], "relaxed_in": "r²SCAN", "starting_structure": "a calculated one from the Alexandria database"}, "ground_state": {"method": "r²SCAN", "program": "dft", "energy_above_hull_meV_per_atom": 27, "band_gap_eV": 0.32, "band_gap_with_spin_orbit_eV": 0.29, "magnetic_order": "antiferromagnetic"}, "notes_on_the_results": {"notes": ["HSE06 with spin–orbit coupling isn't set up here for magnets. The change that the coupling makes in r²SCAN would leave a gap of 0.90 eV, but what it does to this partly filled shell there needn't hold in HSE06.", "The remaining notes are on the crystal's structure and ground state.", "The crystal's relaxation began in space group P-3m1 with 15 atoms in the primitive cell, and didn't keep that symmetry.", "The ground state's moments on plutonium are the spins alone, without the orbital moments that spin–orbit coupling brings. The real moments on plutonium, and their order, may be quite different, or they may vanish."]}, "run_times": {"this_property": ["HSE06 single point with band energies, 2 runs (30 atoms, 24 k-points, bands at 5 k-points, spin-polarised): 20 to 25 min each on 32 vCPUs (Intel Xeon).", "PBEsol+U single point, 2 runs (30 atoms, 9 k-points, spin-polarised): 1.8 to 1.9 min each on 4 vCPUs (Intel Xeon).", "PBEsol+U search for the lowest filling of the orbitals (30 atoms, 9 k-points, spin-polarised, light settings): 4.9 min on 4 vCPUs (Intel Xeon).", "Together these used 25 vCPU-hours."]}}